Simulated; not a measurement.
{"formula": "CdSe", "space_group": "R3m", "property": "spin–orbit splittings at the band edges", "method": {"name": "r²SCAN with spin–orbit coupling", "program": "dft", "known_error": "In our tests on 11 semiconductors with no atom heavier than tellurium, r²SCAN's split-off energies were typically 5% under the measured ones (in Carrier and Wei, arXiv:cond-mat/0403409), while its gaps are usually too narrow, and its spin splittings have had only one test against measurement (Sakano et al., arXiv:1205.3005)."}, "notes": ["The bands, and so the gap, were made self-consistent with spin–orbit coupling, with no atom moved."], "caution": "The crystal's structure or ground state is in some doubt; see the notes after the results.", "values": {"r²SCAN_gap_without_the_coupling_eV": 1.12, "r²SCAN_gap_with_the_coupling_eV": 1.0, "valence_top_at": "Γ", "conduction_bottom_at": "Γ", "valence_split_off_energy_eV": 0.35, "valence_spin_splitting_meV": 0, "valence_spin_splitting_coefficient_α_eV_Å": "under 0.05", "conduction_spin_splitting_meV": 0, "conduction_spin_splitting_coefficient_α_eV_Å": "under 0.05"}, "measured": ["Measured on CdSe (hexagonal (α)): band gap 1.7 eV (direct).", "Measured on CdSe (phase not stated): band gap 1.8 eV (bulk value).", "Measured on CdSe (P63mc): band gap 1.74 eV (300 K)."], "structure": {"cell": {"a": 4.315, "c": 31.698}, "sites": [["Cd", "3a", 0, 0, 0], ["Cd", "3a", 0, 0, 0.2222], ["Cd", "3a", 0, 0, 0.4445], ["Se", "3a", 0, 0, 0.0835], ["Se", "3a", 0, 0, 0.3056], ["Se", "3a", 0, 0, 0.5279]], "relaxed_in": "r²SCAN+rVV10", "starting_structure": "a calculated one from the Alexandria database"}, "ground_state": {"method": "r²SCAN+rVV10", "program": "dft", "energy_above_hull_meV_per_atom": 0, "magnetic_order": "none"}, "notes_on_the_results": {"notes": ["Without the coupling, the valence edge at Γ has three levels within 32 meV. With it, the second pair of levels there lies 20 meV lower than the first, and the third 365 meV lower. That fits one threefold level which the crystal field has split, with a split-off energy of 354 meV, though the levels' orbitals weren't examined.", "Without the coupling, the conduction edge isn't a threefold level that lies clear of the other bands, so it gets no split-off energy.", "Spins at the valence edge: the band's two branches lie within 1 meV of each other. Near Γ they have no splitting that is linear in k, or one with a coefficient under 0.05 eV Å. The fit gives about 0.015, which is too small to be resolved here.", "Spins at the conduction edge: the band's two branches lie within 1 meV of each other. Near Γ they have no splitting that is linear in k, or one with a coefficient under 0.05 eV Å. The fit gives about 0.042, which is too small to be resolved here.", "The remaining notes are on the crystal's structure and ground state.", "At its size, the gap in r²SCAN+rVV10 is typically 20 to 40% too narrow, by our tests, and can be under half the real one."]}, "run_times": {"this_property": ["r²SCAN single point, 2 runs (6 atoms): 6 s (64 k-points) and 13 s (338 k-points) on 4 vCPUs (AMD EPYC).", "r²SCAN single point with band energies, 2 runs (6 atoms, 64 k-points): 6 s (bands at 3 k-points) and 8 s (bands at 48 k-points) on 4 vCPUs (AMD EPYC).", "r²SCAN+SOC single point with band energies (6 atoms, 64 k-points, with a search for the band edges over many further k-points): 19 s on 16 vCPUs (AMD EPYC).", "Together these used 7.3 vCPU-minutes."]}}